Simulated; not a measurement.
{"material": "amorphous Si₆₁Al₁₅Mg₁₃Zr₁₁ oxynitride with 45% N", "nominal_atomic_percent": {"Al": 6.08, "Mg": 5.27, "N": 26.75, "O": 32.69, "Si": 24.74, "Zr": 4.46}, "how_its_cells_were_made": "The learned potential PET-MAD-S 1.6 cooled 6 melts of about 99 atoms (starting temperature 3600 to 4100 K) at 80 to 91 K/ps, with its pressure corrected to DFT's, to 45% of their starting temperature, and then to 300 K in a few ps. VASP, in r²SCAN+rVV10 without spin, then relaxed each glass's atoms and volume at 0 K. Springs kept the hot anions from pairing. So fast a quench leaves more disorder than a real glass has, and the composition may really crystallise or unmix.", "cell": "Number 6 of 6. One cell's values scatter about the glass's.", "atoms_in_the_cell": {"Al": 6, "Mg": 5, "N": 26, "O": 33, "Si": 25, "Zr": 4}, "structure": {"method": "A learned potential's quench, last relaxed in r²SCAN+rVV10 by our DFT code.", "cubic_cell_side_angstrom": 10.498, "positions_angstrom": {"Al": [[9.15, 6.56, 5.53], [0.45, 5.12, 1.75], [8.09, 0.19, 6.57], [0.04, 4.89, 7.19], [5.17, 0.49, 5.05], [2.99, 9.43, 9.16]], "Mg": [[9.26, 7.39, 2.06], [2.83, 5.86, 3.4], [1.68, 2.48, 7.33], [7.61, 4.12, 5.24], [3.48, 2.3, 2.21]], "N": [[3.92, 0.31, 9.87], [9.93, 0.63, 7.17], [7.74, 0.97, 2.85], [3.37, 6.81, 1.71], [3.13, 3.84, 3.97], [8.64, 10.04, 4.85], [5.84, 9.69, 3.91], [3.27, 9.78, 3.38], [5.1, 0.94, 1.75], [8.38, 2.02, 8.95], [1.79, 2.42, 9.44], [7.21, 2.99, 0.91], [5.9, 6.28, 7.69], [8.26, 2.19, 6.01], [6.01, 0.71, 6.78], [1.79, 1.19, 1.82], [6.85, 0.43, 0.08], [7.77, 9.75, 8.27], [7.17, 6.28, 4.95], [8.16, 7.16, 9.61], [5.3, 6.54, 10.16], [5.05, 8.93, 1.19], [8.33, 7.55, 6.84], [0.7, 9.07, 5.97], [7.62, 4.75, 9.39], [9.15, 5.28, 1.18]], "O": [[8.03, 8.74, 2.43], [10.3, 5.42, 8.96], [4.0, 10.05, 6.1], [1.71, 4.28, 0.92], [0.62, 2.44, 4.44], [5.24, 3.39, 6.19], [0.69, 6.86, 1.32], [2.85, 5.0, 8.97], [5.91, 2.82, 8.75], [4.56, 8.86, 8.42], [9.88, 2.82, 1.55], [5.81, 8.43, 6.21], [1.79, 10.22, 8.22], [2.09, 7.37, 4.5], [2.59, 7.81, 9.81], [4.75, 1.89, 4.2], [1.74, 9.15, 1.24], [2.91, 7.53, 6.83], [5.79, 4.32, 3.88], [6.05, 6.5, 2.28], [0.88, 4.95, 3.47], [10.23, 8.65, 8.46], [10.4, 3.21, 7.68], [1.57, 4.17, 6.14], [9.2, 4.87, 6.0], [0.41, 9.94, 3.41], [3.74, 2.05, 7.82], [4.55, 6.54, 4.4], [8.39, 3.63, 3.41], [9.78, 7.58, 4.17], [9.59, 0.16, 10.4], [3.87, 3.05, 0.06], [0.4, 6.5, 6.48]], "Si": [[4.78, 9.93, 2.58], [1.48, 7.54, 6.01], [1.49, 3.81, 4.53], [7.26, 3.13, 9.64], [6.78, 7.06, 6.44], [2.12, 7.59, 0.92], [8.52, 3.75, 1.77], [6.8, 1.42, 1.53], [4.96, 7.17, 1.2], [6.69, 6.21, 9.24], [5.26, 9.64, 7.19], [10.12, 9.14, 4.62], [0.39, 9.81, 7.51], [8.64, 8.25, 8.35], [2.47, 3.91, 10.09], [1.81, 10.17, 2.53], [3.41, 1.83, 9.48], [8.2, 0.36, 9.54], [9.25, 2.15, 7.45], [5.26, 10.39, 0.31], [5.97, 5.98, 3.82], [4.62, 3.43, 4.63], [9.02, 5.64, 9.9], [7.56, 9.85, 3.44], [5.34, 2.25, 7.37]], "Zr": [[9.21, 1.79, 4.2], [3.85, 8.38, 4.87], [0.43, 1.57, 0.42], [3.98, 6.61, 8.53]]}}, "density": {"method": "The volume that VASP's r²SCAN+rVV10 gave after the learned potential's quench.", "known_error": "It was 4% from the measured density (root mean square) in 45 oxide glasses and dense films.", "g_per_cm3": 3.22}, "thermal_conductivity": {"method": "Calculated by the harmonic theory of Allen and Feldman, in r²SCAN+rVV10 without spin, by our plane-wave PAW DFT code. That relaxed the cell's atoms again at its volume, to 0.003 eV/Å, and found its force constants by perturbation theory, at 500 eV and Γ. They were interpolated to 4×4×4 wavevectors, with the long-ranged forces of the Born charges. A mode's diffusivity sums its couplings to the others by the heat flux, and we gave that sum's delta function a Gaussian's standard deviation of 1.6 meV, which is four spacings of the lower half of the modes. The modes have Bose–Einstein statistics, and the structure is frozen at every temperature. Anharmonicity, the long free paths of sound waves, any electrons' heat and a film's interfaces are left out.", "known_error": "It usually reads low, and it failed its check on films. For about 55 bulk oxide glasses at room temperature, it gave a median 0.8 of the measured value, and 0.65 to 1.1 for eight in ten. About a quarter of those were measured as diffusivities, which we multiplied by our own heat capacities. For 19 oxide and nitride films the median was 0.8 too, but that range was 0.5 to 1.6, and it predicted the changes between one laboratory's films no better than assuming none. In–Zn and In–Ga–Zn oxides read 0.45 to 0.75, and no oxide of Hf or Zr could be checked. Other temperatures are nearly unchecked, and the cold values can be much lower still, as Si₃N₄'s was at 100 K.", "at_300_k_w_per_m_k": 1.03, "along_x_y_and_z_at_300_k_w_per_m_k": [1.0, 1.07, 1.02], "by_temperature_w_per_m_k": {"100 K": 0.439, "150 K": 0.659, "200 K": 0.821, "250 K": 0.942, "300 K": 1.03, "400 K": 1.15, "500 K": 1.23, "600 K": 1.27}}, "dielectric_response": {"method": "Perturbation theory in r²SCAN+rVV10 by our DFT code, on a shifted 2×2×2 mesh, with the ions' part from the harmonic modes at Γ. One soft mode can dominate that part in a cell.", "known_error": "These weren't themselves checked against measurements. In 356 oxide cells both constants were a median 2% above those of a method in VASP, whose static constant erred by about 25% against measured oxides. That one was 1.6 to 1.8 times too high for five of nine films with much La or Zr, and only 0.4 to 0.6 of the four highest measured constants, those of Nb₂O₅, SrTa₂O₆, LaLuO₃ and a bismuth borate.", "electronic_dielectric_constant": 3.47, "static_dielectric_constant": 11.1, "mean_born_charges_e": {"Al": 2.8, "Mg": 2.18, "N": -2.32, "O": -1.98, "Si": 3.2, "Zr": 4.48}}, "run_times": ["r²SCAN+rVV10 relaxation, perturbation theory with a field and Allen–Feldman sums in our DFT code (99 atoms): 441 s on 16 vCPUs (AMD EPYC)."]}